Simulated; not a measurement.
{"subject": "Segregation of Al in place of Co to the coincidence interface of Si-terminated CoSi2(111) with two sheets of graphene", "series": ["Guests in place of Co at the coincidence interface of Si-terminated CoSi2(111) with two sheets of graphene, in which the guest changes", "Al in place of Co at the interfaces of CoSi2 (fluorite), in which the other material or the faces that meet changes"], "method": "Plane-wave PAW r²SCAN+rVV10, at a cutoff of 510 eV, with no spin–orbit coupling, zero-point energy or entropy. The periodic cell has 192 sites and one guest for every 1.10 nm² of the interface, 11.3 Å from its images. Its size is fixed, and its second interface, whose atoms are held, is 13.9 Å away across the CoSi2. The learned potential PET-MAD proposed forms at the interface from 21 starts. r²SCAN+rVV10 relaxed 1 of those forms, mostly the likeliest to be lowest. The perfect crystal, in a cell of 96 sites, was searched likewise. Throughout, the perfect crystal included, the guest replaces one Co atom. It may prefer another sort of site, which isn't compared here. A guest beside a vacancy wasn't tried, and a large one may lie lower there. Nor was it tried on the sites of the C or inside that, where it may lie lower. Relaxations ran to 0.015 eV/Å, looser than the program's default, on 4 k-points with a Gaussian smearing of 0.25 eV. Each energy is a single point on 27 k-points, at a smearing of 0.15 eV, with a search for lower electronic states, extrapolated to no smearing. In those the program solves a few k-points and interpolates to the rest, which isn't its default, and the search's trials take a coarser mesh. The other cells' meshes are about as dense. The other methods are such single points on r²SCAN+rVV10's lowest structures, scaled to their own volume of CoSi2: rev-vdW-DF2 (390 eV, lengths × 1.0081) and RPBE+D4 (390 eV, lengths × 0.994). Neighbours are an element's atoms up to 1.25 times as far as its nearest. A segregation energy is a form's energy less that of the guest's lowest form in the perfect crystal, so a negative one means that the interface binds it. Whether the guest would dissolve or precipitate isn't tested.", "known_errors": "In our tests on 6 cases at interfaces, twice the area moved the lowest segregation energy by 0.04 eV on average (8% of the mean size, and at most 0.11 eV), and the change in the work of separation by 0.07 eV on average (8% of the mean size, and at most 0.18 eV). Harder searches on other potentials found a form over 0.05 eV lower, in the bulk or at the interface, in none of 20 random cases, and on the faces in 4 of 20. None of those tests had a compound wire or SiO2. ", "lab_check": "Too few measurements could be compared to pass or fail our segregation energies at interfaces. Against the only one, a loosely measured enthalpy at Al's interface with Al₂O₃, r²SCAN bound the guest too weakly, by 57% of the measured size.", "clean_interface": {"method": "r²SCAN+rVV10", "surface_cells_of_wire_and_partner": [3, 7], "angle_between_their_shortest_lattice_vectors_deg": 10.9, "wire_strain_percent": 0, "partner_principal_strains_percent": [0.1, 0.1], "wire_thickness_A": 13.9, "partner_thickness_A": 6.7, "wire_atoms_in_a_full_layer": 27, "wire_atoms_added_at_the_interface": 0, "wires_outer_layers": [{"atoms": 27, "spacing_from_the_partners_first_layer_A": 4.1}], "pairs_across_the_interface": {"Co-C": {"shortest_A": 4.15}, "Si-C": {"shortest_A": 3.4}}, "a_layer_of_the_wire": "It has 3 planes, over which its values are means. The outermost plane is 3.41 Å from the partner's first layer.", "work_of_separation_J_m2": 0.4, "work_of_parting_one_layer_within_the_wire_J_m2": 3.67, "found_by": "learned potentials' searches over translations and the number of the wire's formula units, with the lowest forms relaxed in r²SCAN+rVV10. The orientation and termination were chosen, and the interface was kept sharp."}, "in_the_perfect_crystal": [{"form": "in place of Co", "r²SCAN+rVV10": {"site_without_the_guest": {"neighbours": "8 Si at a mean 2.30 Å", "Voronoi_volume_A3": 10.5}, "guest_to_neighbours_A": {"Si": [2.47, 2.47, 2.47, 2.47, 2.47, 2.47, 2.48, 2.48]}, "guest_Voronoi_volume_A3": 13.1, "largest_move_of_the_host_A": 0.18, "guest_Bader_charge_e": 1.88}}], "at_the_interface": [{"form": "in place of Co, 1.6 Å from the plane", "such_places_per_nm2": 8.2, "r²SCAN+rVV10": {"site_without_the_guest": {"neighbours": "7 Si at a mean 2.28 Å", "Voronoi_volume_A3": 12.6}, "guest_off_that_site_A": 0.71, "guest_to_neighbours_A": {"Si": [2.43, 2.43, 2.43, 2.65, 2.65, 2.66, 2.93]}, "guest_Voronoi_volume_A3": 17.8, "largest_move_of_the_host_A": 0.3, "guest_Bader_charge_e": 1.7, "segregation_energy_eV": -1.65}}], "lowest_form": {"segregation_energy_eV": {"r²SCAN+rVV10": -1.65, "rev-vdW-DF2": -1.56, "RPBE+D4": -1.81}, "agreement": "The methods agree on the sign. In r²SCAN+rVV10, rev-vdW-DF2 and RPBE+D4 the interface binds the guest. They span 0.25 eV, or 14% of the largest."}, "cohesion": {"method": "The cell is parted between its two materials by 13 Å of vacuum, with a dipole correction, and relaxed. The change in the work of separation is the guest's energy on the faces less that in its lowest form at the interface (Rice and Wang's measure), so a positive one strengthens it and a negative one embrittles it. This is ideal brittle parting, with no plasticity, and it matters only as far as the guest gathers there. r²SCAN+rVV10 relaxed 1 of the potential's forms on the faces. The two materials stay joined at the cell's second interface.", "lab_check": "This sort missed its lab check, of the sign of a guest's effect on adhesion. With the guest in the lowest form that counted on either face, r²SCAN (in some cases r²SCAN+rVV10) had the right sign in 12 of 13 cases where it lowers a measured adhesion, and in 6 of 11 where it raises one (3 of 11 before we found values on oxides' faces unsound, and stopped counting them). With the guest kept on the wire's face those were 9 of 13 and 9 of 11. Most of the measurements are loose, and a bare face can be far more reactive than a real one.", "with_the_guest_on_the_face_of_the_wire": {"form": "in place of Co, in the outermost plane of the face of CoSi2", "r²SCAN+rVV10": {"site_without_the_guest": {"neighbours": "7 Si at a mean 2.28 Å"}, "guest_off_that_site_A": 0.77, "guest_to_neighbours_A": {"Si": [2.44, 2.44, 2.44, 2.67, 2.67, 2.67, 2.99]}, "largest_move_of_the_host_A": 0.32, "guest_Bader_charge_e": 1.67, "change_in_work_function_eV": -0.2, "segregation_energy_eV": -1.69}, "change_in_work_of_separation_eV_per_guest": {"r²SCAN+rVV10": -0.04, "rev-vdW-DF2": 0.0, "RPBE+D4": 0.08}, "at_this_coverage": {"r²SCAN+rVV10": {"J_m2": -0.01, "percent_of_the_clean_work": -1.5}}, "agreement": "In RPBE+D4 it raises the work of this parting, which may not be the easiest. In r²SCAN+rVV10 and rev-vdW-DF2 the value is within 0.05 eV of zero. They span 0.12 eV, or 150% of the largest."}, "with_the_guest_on_the_face_of_the_other_material": "No form there counted, so there's no value, though that parting may be the easier one."}, "structure": {"about": "The lowest form at the interface, relaxed in r²SCAN+rVV10, in Å, from the guest outwards. The interface is normal to z.", "cell": [[5.63, 9.751, 0.0], [-11.259, 0.0, 0.0], [0.0, 0.0, 20.642]], "atoms": "Al 0.00 0.00 0.00; Si 2.11 -1.22 0.07; Si -2.11 -1.21 0.08; Si 0.00 2.43 0.07; Si 0.00 -2.20 -1.48; Si 1.91 1.10 -1.48; Si -1.91 1.10 -1.48; Si 0.00 0.00 -2.93; C 0.67 -0.16 3.39; C -0.40 0.77 3.39; C 0.40 -1.55 3.38; C -1.74 0.31 3.38; Co -1.87 -3.25 -0.72; Co 1.86 -3.26 -0.73; Co 3.75 0.01 -0.73; Co -1.89 3.24 -0.73; Co -3.75 0.01 -0.73; Co 1.89 3.24 -0.73; C 2.01 0.31 3.37; C -0.13 2.16 3.39; C -0.94 -2.02 3.37; C -2.01 -1.09 3.37; Co 0.00 -2.13 -3.75; Co 1.84 1.07 -3.75; Co -1.85 1.07 -3.75; Si 0.00 -4.38 -0.10; Si 3.79 2.19 -0.09; Si -3.79 2.19 -0.10; C 2.28 1.70 3.36; C 1.48 -2.48 3.37; C 1.21 2.63 3.37; C -2.81 1.23 3.36; Si 3.77 -2.17 -1.52; Si -3.77 -2.17 -1.52; C 3.09 -0.62 3.37; Si 0.00 4.35 -1.52; C -1.21 3.09 3.37; Si 1.88 -3.26 -3.02; Si 3.76 0.00 -3.02; Si -1.88 -3.26 -3.02; Si 1.88 3.26 -3.02; C 2.82 -2.02 3.36; Si -1.89 3.26 -3.02; Si -3.77 0.00 -3.02; C -1.21 -3.41 3.36; C -2.54 2.63 3.36; C -3.35 -1.55 3.36; Si 1.87 -1.08 -4.54; Si -1.88 -1.08 -4.54; Si 0.00 2.17 -4.54; C 1.21 -3.87 3.36; C 3.62 2.16 3.35; C -4.15 0.77 3.35; C 1.48 4.02 3.36; C -0.13 -4.34 3.35; C 4.42 -0.16 3.36; C -4.42 -0.62 3.36; C -0.94 4.48 3.36; C -2.54 -3.87 3.35; Si -3.76 -4.33 -0.10; Si -5.63 -1.09 -0.10; C -3.62 -2.94 3.35; Co 3.74 -2.16 -3.80; Co -3.75 -2.16 -3.80; Co 0.00 4.33 -3.80; C 4.69 1.23 3.35; C 3.89 -2.94 3.35; Si 5.63 1.08 -1.51; Si 3.75 4.34 -1.51; C 3.89 3.56 3.34; Si 0.00 -4.31 -4.52; Si 3.73 2.16 -4.52; Si -3.74 2.16 -4.52; C 2.82 4.48 3.35; C 2.28 -4.80 3.34; Si 0.00 -2.15 -6.06; Si -1.87 1.09 -6.06; Si 1.87 1.09 -6.06; Co 5.63 3.25 -0.75; Co -5.63 -3.25 -0.76; C -0.27 0.79 6.69; C -0.53 -0.60 6.69; C -5.76 -1.09 3.35; Co 5.63 1.08 -3.81; Co 3.75 4.34 -3.81; C -4.96 -3.41 3.35; C 0.54 -1.53 6.69; C 1.07 1.25 6.69; C -1.88 -1.07 6.69; C -1.34 1.72 6.69; C 1.88 -1.07 6.70; C 2.15 0.32 6.69; C 6.03 1.70 3.34; Co -1.87 -1.07 -6.83; Co 1.88 -1.07 -6.83; Co 0.00 2.18 -6.83; Si 5.63 3.25 -3.04; Si -5.63 -3.25 -3.05; C 0.27 -2.93 6.69; Si -3.76 -4.33 -4.54; Si -5.63 -1.08 -4.54; C -2.95 -0.14 6.69; C 1.34 2.65 6.69; C -2.68 1.25 6.69; C -6.03 -2.48 3.35; C 5.23 4.02 3.35; C -2.14 -2.46 6.69; C -1.07 3.11 6.69; Si -3.75 -2.15 -6.10; Si 3.75 -2.15 -6.10; Si 0.00 4.35 -6.10; C -1.07 -3.39 6.69; C 2.95 -2.00 6.69; C 3.49 0.79 6.69; C 0.27 3.57 6.69; Si 0.00 0.01 -7.60; C 6.30 3.09 3.34; C 1.34 -3.85 6.69; C -5.23 -4.80 3.35; C 2.68 3.11 6.69; C -4.29 -0.60 6.69; C 2.68 -3.39 6.69; C 3.75 2.18 6.69; C -3.75 2.18 6.70; Co 0.00 -4.31 -6.82; Co 3.75 2.18 -6.82; Co -3.74 2.18 -6.82; C 4.29 -1.53 6.69; C 4.56 -0.14 6.69; C -3.48 -2.93 6.69; C -2.14 4.04 6.69; C -1.34 -4.78 6.69; C -4.56 -2.00 6.69; C -3.48 3.57 6.69; Si 5.63 1.10 -6.10; Si 3.75 4.35 -6.10; Si -1.87 -3.23 -7.60; Si 1.88 -3.23 -7.60; Si -3.75 0.01 -7.60; Si 3.75 0.01 -7.60; Si -1.87 3.26 -7.60; Si 1.87 3.26 -7.60; C -5.36 0.32 6.69; C 2.95 4.50 6.69; Si -7.50 -4.33 -0.10; Si 7.51 4.34 -1.51; C -3.75 -4.32 6.70; C 5.09 2.65 6.69; Co -3.75 -4.32 -6.84; Co -5.63 -1.07 -6.84; C 7.64 3.56 3.35; C -5.90 -2.46 6.69; C 6.17 1.72 6.69; Si -1.88 -1.07 -9.12; Si 1.88 -1.07 -9.13; Si 0.00 2.18 -9.12; C -7.64 -4.34 3.34; Co 7.50 4.34 -3.81; C 5.36 4.04 6.69; C -5.09 -4.78 6.69; Si -7.51 -4.33 -4.54; C -6.16 -3.85 6.69; Co 0.00 0.01 -9.89; Si -5.63 -3.24 -7.61; Si 5.63 3.26 -7.60; Si 0.00 -4.32 -9.12; Si 3.75 2.18 -9.12; Si -3.75 2.18 -9.13; Si 0.00 -2.15 10.10; Si 1.88 1.10 10.10; Si -1.88 1.10 10.10; C 6.70 4.50 6.69; Co -1.87 -3.23 -9.89; Co 1.88 -3.24 -9.89; Co -3.75 0.01 -9.89; Co 3.76 0.02 -9.89; Co 1.88 3.26 -9.89; Co -1.87 3.27 -9.89; Si 7.51 4.35 -6.10; Si -3.75 -4.32 -9.13; Si -5.63 -1.07 -9.12; C -7.50 -4.32 6.69; Si 3.75 -2.15 10.10; Si -3.75 -2.15 10.10; Si 0.00 4.35 10.10; Co -7.50 -4.32 -6.83; Si 5.63 1.10 10.10; Si 3.75 4.35 10.10; Co -5.63 -3.24 -9.89; Co 5.63 3.27 -9.89; Si -7.50 -4.32 -9.12; Si 7.51 4.35 10.10"}, "run_times": ["r²SCAN+rVV10 stresses of the perfect crystal, for its lattice, in the DFT code (3 atoms): 8 s on 16 vCPUs (AMD EPYC).", "relaxations with the learned potential PET-MAD, which propose the guest's sites, 3 runs (96 to 192 atoms): 80 to 220 s each on 16 vCPUs (AMD EPYC).", "r²SCAN+rVV10 relaxation, 9 runs (96 to 192 atoms): 94 to 3,690 s each on 8 vCPUs (AMD EPYC, Intel Xeon).", "r²SCAN+rVV10 single point, with a search for lower electronic states, in the DFT code, 2 runs (96 atoms): 682 to 697 s each on 8 vCPUs (AMD EPYC, Intel Xeon).", "rev-vdW-DF2 stresses of the perfect crystal, for its lattice, in the DFT code (3 atoms): 11 s on 16 vCPUs (AMD EPYC).", "rev-vdW-DF2 single point, with a search for lower electronic states, in the DFT code, 2 runs (96 atoms): 232 to 304 s each on 8 vCPUs (AMD EPYC, Intel Xeon).", "RPBE+D4 stresses of the perfect crystal, for its lattice, in the DFT code (3 atoms): 8 s on 16 vCPUs (AMD EPYC).", "RPBE+D4 single point, with a search for lower electronic states, in the DFT code, 2 runs (96 atoms): 206 to 279 s each on 8 vCPUs (AMD EPYC, Intel Xeon).", "r²SCAN+rVV10 single point, with a search for lower electronic states, in the DFT code, 2 runs (192 atoms): 673 to 951 s each on 16 vCPUs (AMD EPYC, Intel Xeon).", "rev-vdW-DF2 single point, with a search for lower electronic states, in the DFT code, 2 runs (192 atoms): 25 to 28 s each on one H100.", "rev-vdW-DF2 single point, with a search for lower electronic states, in the DFT code, 2 runs (192 atoms): 21 to 27 s each on one H200.", "RPBE+D4 single point, with a search for lower electronic states, in the DFT code, 2 runs (192 atoms): 22 to 23 s each on one H100.", "RPBE+D4 single point, with a search for lower electronic states, in the DFT code, 2 runs (192 atoms): 22 to 26 s each on one H200.", "r²SCAN+rVV10 single point, with a search for lower electronic states, in the DFT code (192 atoms): 79 s on one H200.", "r²SCAN+rVV10 single point, with a search for lower electronic states, in the DFT code (192 atoms): 74 s on one H100."]}